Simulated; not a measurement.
{"formula": "CsGaMo2O8", "space_group": "P-3m1", "property": "spin–orbit splittings at the band edges", "method": {"name": "r²SCAN with spin–orbit coupling", "program": "dft", "known_error": "In our tests on 11 semiconductors with no atom heavier than tellurium, r²SCAN's split-off energies were typically 5% under the measured ones (in Carrier and Wei, arXiv:cond-mat/0403409), while its gaps are usually too narrow, and its spin splittings have had only one test against measurement (Sakano et al., arXiv:1205.3005)."}, "notes": ["The bands, and so the gap, were made self-consistent with spin–orbit coupling, with no atom moved.", "The crystal has an inversion, which with time reversal keeps every level twofold, so no band's spins are split.", "The remaining notes are on the crystal's structure and ground state.", "In a wide-gap oxide of Ti, V, Nb, Ta, Mo or W, the gap in r²SCAN is typically 0 to 15% below the measured edge of absorption, by our tests."], "structure": {"cell": {"a": 5.665, "c": 8.052}, "sites": [["Cs", "1a", 0, 0, 0], ["Ga", "1b", 0, 0, 0.5], ["Mo", "2d", "1/3", "2/3", 0.29], ["O", "2d", "1/3", "2/3", 0.0761], ["O", "6i", 0.1608, 0.8392, 0.3569]], "relaxed_in": "r²SCAN", "starting_structure": "a calculated one from the Open Quantum Materials Database"}, "values": {"r²SCAN_gap_without_the_coupling_eV": 4.49, "r²SCAN_gap_with_the_coupling_eV": 4.49, "valence_top_at": "A", "conduction_bottom_at": "M", "valence_spin_splitting_meV": 0, "valence_spin_splitting_coefficient_α_eV_Å": 0, "conduction_spin_splitting_meV": 0, "conduction_spin_splitting_coefficient_α_eV_Å": 0}, "ground_state": {"method": "r²SCAN", "program": "dft", "energy_above_hull_meV_per_atom": 0, "magnetic_order": "none"}, "notes_on_the_results": {"notes": ["Without the coupling, neither edge is a threefold level that lies clear of the other bands, so no split-off energy is given."]}, "run_times": {"this_property": ["r²SCAN+SOC single point with band energies (12 atoms, 48 k-points, with a search for the band edges over many further k-points): 14 s on 16 vCPUs (Intel Xeon)."]}}